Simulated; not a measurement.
{"property": "adsorption energy", "adsorbate": "SiMe4", "adsorbate_name": "tetramethylsilane", "adsorbate_formula": "C4H12Si", "surface": "bare anatase TiO₂(101)", "series": ["Adsorption of trimethylsilyl compounds, Me3SiX, on bare anatase TiO₂(101), changing the group X", "Adsorption of the methylchlorosilanes on bare anatase TiO₂(101), changing the number of Cl", "Adsorption of the methylsilanes on bare anatase TiO₂(101), changing the number of methyl groups", "Adsorption of the compounds SiX4 on bare anatase TiO₂(101), changing the ligands", "Adsorption of SiMe4 on bare oxides, changing the oxide"], "definition": "The energy of the slab with one adsorbate, less those of the relaxed clean slab and the free adsorbate, so that a negative one means binding. It has no zero-point, thermal or spin–orbit term.", "method": "Plane-wave PAW DFT, with a dipole correction and Gaussian smearing of 0.01 eV, extrapolated to none. r²SCAN+rVV10 relaxed the slabs at a cutoff of 570 eV with the Γ point. rev-vdW-DF2, RPBE-D3, HSE06-D3 and ωB97M-V are self-consistent single points on those structures, at 510 eV (570 for ωB97M-V). D3 is the dftd3 library's, with zero damping for RPBE and Becke–Johnson damping for HSE06. The free adsorbate is in a box, at Γ, relaxed from a conformer that the learned potential OrbMol chose. The DFT code's cutoffs are the middle of a smooth edge, and its single points have its search for lower electronic states. The slab's runs have no spin, and that with the adsorbate was tested for a magnetic state.", "slab": "The slab was cut from the bulk crystal, with 4 corrugated layers, of which the lowest is held. Its back is bare and relaxed. Its cell has 96 O and 48 Ti, and one adsorbate on one side, which is 0.86 per nm².", "search": "The learned potential PET-MAD with D3 and another learned potential proposed poses from 240 starts and 48 further moves. DFT took a few steps in 10 trials, and went on to relax 3. The search was for the whole molecule, and didn't look for its reactions, whose products may lie much lower. Starts were put in contact, so a barrier may lie between the gas and a structure here.", "known_errors": "Against 25 measured energies of small molecules on bare MgO, TiO₂ and ZnO, r²SCAN+rVV10 passed our check. It missed them by 0.12 eV on average (20% of their mean), always binding too strongly, and changes between like cases by 0.08 eV (23%). The other methods' errors in the energies were 9% in rev-vdW-DF2, 17% in RPBE-D3, 24% in HSE06-D3 and 19% in ωB97M-V. None of those adsorbates had Si, so this case counts as unchecked. In 76 adsorptions of molecules on silicon and, less often, its oxide and nitride, mostly weak ones, the mean differences from our values corrected to CCSD(T) were 8% (0.05 eV) for r²SCAN+rVV10, 10% for rev-vdW-DF2, 12% for ωB97M-V, 15% for RPBE-D3 and 17% for HSE06-D3. In 70 random cases, two searches that were at least as thorough as this one differed by over 0.05 eV in five (by up to 1.2 eV, or about 50%), and in a sixth only one of them found a minimum with the molecule whole. So a lower structure is missed in a few per cent or more. In 25 cases, 1.3 to 2 times the area moved the energy by 0.02 eV on average (1%), and 0.19 at most. In 27 cases on nine crystalline faces, a slab half as thick again moved it by 0.01 eV on average (1%) and 0.08 at most, but on rutile TiO₂(110) the thickness moved it by up to 0.3 eV (12%).", "adsorption_energy_eV": {"r²SCAN+rVV10": -0.66, "rev-vdW-DF2": -0.51, "RPBE-D3": -0.68, "HSE06-D3": -0.78, "ωB97M-V": -0.69}, "agreement": "The 5 functionals agree on the sign. They span 0.27 eV, or 41% of r²SCAN+rVV10's value.", "log10_of_the_desorption_rate_per_s": {"about": "Only an estimate, which takes the binding energy for the barrier. Its prefactor of 1e16 per second is assumed, and could be off by two or three powers of ten. Each 0.1 eV of error in the energy is about another, and r²SCAN+rVV10 mostly binds too strongly, so the true rate is probably higher, and may lie outside the range. A reaction may come first.", "150 °C": {"r²SCAN+rVV10": 8, "range_over_the_functionals": [7, 10]}, "300 °C": {"r²SCAN+rVV10": 10, "range_over_the_functionals": [9, 12]}}, "in_r²SCAN+rVV10": {"geometry": {"about": "A bond here is a distance within 0.4 Å of the sum of two covalent radii, or 0.3 Å with H, and a partial one within about 0.7 Å.", "binding": "Its H is near enough to the surface's Ti for a long or partial bond.", "bonds_to_the_surface": {"adsorbate H (which had bonds to 1 C) to surface Ti (which had bonds to 5 O)": {"ang": [2.57], "bond_index_ICOBI": [0.02]}}, "height_of_its_lowest_C_over_the_outermost_O_ang": 2.01, "largest_move_in_the_slab_but_for_H_ang": {"O": 0.06}, "shortest_distance_to_its_periodic_images_ang": 5.93}, "parts_of_the_energy_eV": {"straining_the_slab": 0.04, "straining_the_adsorbate": 0.03, "between_its_periodic_images_without_the_slab": 0.0, "joining_the_two_in_those_shapes": -0.73}, "rVV10's_term_within_the_whole_eV": -0.35, "bader_charges_e": {"net_on_the_adsorbate's_atoms": 0.03, "at_its_closest_bonds_before_and_after": {"adsorbate H (which had bonds to 1 C)": [0.0, -0.01], "surface Ti (which had bonds to 5 O)": [2.29, 2.3]}}, "dipole_of_the_free_adsorbate_debye": 0.0, "shift_of_the_vacuum_level_on_adsorption_eV": -0.37, "structure": {"about": "In Å, from the slab's nearest atom, with z along the outward normal.", "cell_ang": [[11.325, 0.0, 0.0], [0.0, 10.247, 0.0], [0.0, 0.0, 34.0]], "adsorbate": ["Si -1.87 -3.16 3.00", "C -3.42 -2.76 2.00", "H -4.33 -2.91 2.59", "H -3.48 -3.44 1.14", "H -3.40 -1.71 1.70", "C -1.87 -4.96 3.47", "H -1.87 -5.58 2.58", "H -0.99 -5.22 4.06", "H -2.75 -5.22 4.06", "C -0.33 -2.76 2.00", "H -0.27 -3.43 1.14", "H 0.58 -2.91 2.59", "H -0.36 -1.71 1.70", "C -1.87 -2.08 4.54", "H -2.75 -2.27 5.15", "H -1.87 -1.02 4.27", "H -0.99 -2.27 5.15"], "nearest_atoms_of_the_slab": ["O 0.00 0.00 0.00", "O -3.76 0.00 0.00", "Ti 0.01 -1.62 -0.85", "Ti -3.77 -1.62 -0.85", "O 0.01 -3.57 -1.45", "O -3.77 -3.57 -1.45", "O -1.88 -5.12 -0.04", "O -1.88 -2.12 -0.72", "O 1.89 -5.14 -0.02", "O -5.64 -5.14 -0.02", "O 1.90 -2.13 -0.65", "O -5.66 -2.13 -0.65", "Ti -1.88 -3.95 -1.47", "Ti 1.90 -3.96 -1.43", "Ti -5.65 -3.96 -1.43", "Ti -1.88 -6.73 -0.90"]}}, "orbital_levels_from_the_vacuum_eV": {"about": "A thin slab's edges differ from a thick crystal's, and may be those of either face. An empty level within 1.2 eV of the vacuum is left out.", "r²SCAN+rVV10": {"clean_slab_over_the_whole_zone": {"highest_filled": -7.73, "lowest_empty": -4.96}, "free_adsorbate": {"highest_filled": -7.26}, "clean_slab_on_the_mesh": {"highest_filled": -7.85, "lowest_empty": -4.96}, "with_the_adsorbate_on_the_mesh": {"highest_filled": -7.38, "lowest_empty": -4.6, "shares_of_those_on_the_adsorbate": [0.94, 0.0]}}, "HSE06": {"clean_slab_over_the_whole_zone": {"highest_filled": -8.46, "lowest_empty": -4.55}, "free_adsorbate": {"highest_filled": -7.92}, "clean_slab_on_the_mesh": {"highest_filled": -8.58, "lowest_empty": -4.55}, "with_the_adsorbate_on_the_mesh": {"highest_filled": -8.01, "lowest_empty": -4.21, "shares_of_those_on_the_adsorbate": [0.95, 0.0]}}}, "runs_below": "They are those on the slab with its adsorbate, and any that ran out of memory. The references' had like inputs, and are left out with their warnings. The first steps were stopped after six on purpose, which the DFT code can call a failure.", "run_times": ["relaxations with a learned potential, and not DFT (161 atoms): 33 s on one shared H100.", "search for poses with the learned potential PET-MAD-S 1.6.0 and D3 (161 atoms): 1,974 s on 16 vCPUs (AMD EPYC).", "r²SCAN+rVV10 first steps from several poses in the DFT code, 3 runs (161 atoms): 341 to 504 s each on 8 vCPUs (AMD EPYC).", "r²SCAN+rVV10 relaxation, 2 runs (161 atoms): 338 to 344 s each on 8 vCPUs (AMD EPYC).", "r²SCAN+rVV10 single point (161 atoms): 385 s on 8 vCPUs (AMD EPYC).", "rev-vdW-DF2 and RPBE single points (161 atoms): 69 s on 8 vCPUs (AMD EPYC).", "HSE06 single point (161 atoms): 23 s on one H200.", "ωB97M-V single point (161 atoms): 32 s on one H200."]}